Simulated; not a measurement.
{"subject": "A step of wet etching: the Si–C bond of Si(OH)₃–CH₂SiH₃, attacked in water by F⁻, with 1 further water molecule", "context": "The cluster is a free molecule that stands for one site of SiC or SiCO, with no lattice to hold it. The etchant is met in ammonium fluoride and buffered HF. Clusters and etchants are crossed systematically, so this needn't be a workable etch, and one step's rate isn't a film's etch rate.", "cluster_smiles": "O[Si:1](O)(O)[CH2:2][SiH3]", "etchant_smiles": "[F-:3]", "numbered_atoms": "1 is the centre, 2 leaves it, and 3 or an atom like it attacks. Protons on N, O, S and halogens are free to move, so the names are of the starting forms.", "total_charge": -1, "method": {"search": "A learned potential (OrbMol-v2), with a correction for the solvent that we fitted to DFT, searched at random for the complexes, intermediates and saddles, with protons passing directly or by way of the other molecules. It kept only paths on which the named etchant breaks the named bond, though a water may bind the centre too, and which leave the cluster's other bonds whole. So an attack by another of the molecules, on another bond or on a capping group may be faster. Most of that search ran on a quicker network that we taught to copy the potential, which then refined the lowest. All structures are closed shells, so no path by way of radicals, or of the solid's own electrons and holes, was searched.", "structures_and_vibrations": "B3LYP-D4 in PySCF, in a C-PCM continuum of water with SMD's radii (but at least 2 Å for metals), then converged the lowest candidates, followed each saddle downhill to both its ends by relaxations in short steps, and gave the vibrations, by differences of its forces. Its basis is def2-SVP on H to F, and def2-TZVP on heavier atoms without the main groups' f functions, with diffuse functions on N, chalcogens and halogens. Every structure, vibration and energy here is from DFT or beyond. ", "energies": "Final energies are single points by PySCF, in the def2-TZVPD basis with density fitting, in SMD's continuum of water at 25 °C, with SMD18's radii for Br and I and at least 2 Å for each metal. Elements past Kr have def2's scalar-relativistic core potentials, and there is no other relativity, no spin–orbit coupling and no counterpoise correction. The second continuum is C-PCM, with 1.2 times the van der Waals radii (1.32 Å for H, and at least 2.4 Å for metals) and no surface tensions. The values in a vacuum are on the same structures. There most ions with two or more negative charges don't bind their last electrons, which only the basis holds in. CCSD(T) is a composite estimate of its basis limit in a vacuum, with ωB97M-V's solvation energy added: Hartree–Fock in quadruple zeta, MP2's correlation extrapolated from triple and quadruple zeta (both by PySCF), and Psi4's DLPNO-CCSD(T) less its local MP2 in triple zeta, with its normal cut-offs, but for a tight one on pairs and looser ones on triples. The bases are jun-cc-pV(n+d)Z for H, B to F and Al to Cl, cc-pwCVnZ for the d block, and aug-cc-pwCVnZ less its highest diffuse shell for the heavier p block, with core potentials from Cu on. The d block's outer cores and the heavier p block's d shells are correlated, and other cores are frozen. On 14 small reactions of ours, the local approximation was 0.014 eV (0.6% of their mean size) from canonical CCSD(T) on average, and at most 0.04 eV (3%), and bound every complex a little too weakly.", "charges_and_bond_orders": "Charges, Wiberg's bond orders (both in intrinsic atomic orbitals) and frontier levels are ωB97M-V's in SMD. Atoms are numbered by their lines in that point's own structure, and angles are in degrees.", "free_energies": "A free energy adds to each method's energy the zero-point and thermal terms of a rigid rotor and harmonic oscillator, with Grimme's free-rotor entropy for soft modes, at 1 mol/L. Each state is the lowest arrangement that was found for it, with no symmetry number or entropy of conformers, so values are for one bond. Changes of conformer and of hydrogen bonds, the moves of protons away from an intermediate's centre or within the reactants' and products' complexes, and a metal's uptake of water are all taken to be fast.", "barriers_and_rates": "The barrier is the largest rise in free energy along the path, from the separate reactants, their complex, or any intermediate that is reached before that rise's top. B3LYP-D4, with estimated thermal terms, judges which minima off the path are so reached. But where such a minimum seemed deep enough to raise the barrier, and its way in lay within about 30 kJ/mol of that top, ωB97M-V at 25 °C settles it for all methods. Every method's barrier is along the path that is lowest by ωB97M-V, which needn't be its own lowest. Rates are Eyring's, with no tunnelling or recrossing. The continuum is that of pure water at 25 °C at every temperature, which is a rough stand-in for a hot or concentrated bath, and its own entropy is counted in the energy. Bringing molecules together costs a gas's entropy here, so a barrier from the separate reactants probably grows too fast with temperature, by roughly 15 kJ/mol in 100 K, and these rates give no reliable activation energy."}, "known_errors": "These calculations missed their check against measurements, in every method. On 31 measured rates of molecules in water, ωB97M-V's barriers are 13 kJ/mol (17%) off on average, which is over a hundredfold in rate. It orders 49 of 53 clearly different pairs of molecules' rates rightly, but its differences are about as far off as the measured ones are large. Against 19 etch rates of Si, Ge and their compounds, each taken as one site's barrier, it's 27 kJ/mol (30%) off, and orders only 16 of 21 clear pairs rightly, so it doesn't predict selectivities. Its 22 activation energies are 30 kJ/mol (51%) too low on average. No molecule tested an oxidation, fluoride's attack on Si, or any bond of Si or Ge but Si–O, and nothing tested HfO₂, ZrO₂, a low-k film or any III–V compound but AlN. The continuum alone hydrates a small ion too weakly, so with few waters the separate reactants lie too high, by tens of kJ/mol where there are none, and the levels above them are too low. The barrier can still be much higher, with so little water to carry a proton or hydrate the group that leaves. In our own tests, three new searches in place of the one, with an earlier and less thorough way of following them up, moved 102 barriers by 4 kJ/mol (6%) on average, 13 of them by over 10, and by at most 26. Converging and vibrating the structures again in a triple-zeta basis on every atom moved 21 smaller cases' barriers by 1.2 kJ/mol (1.4%) on average, and by at most 4. The forces leave out the grid's response. Adding it, on a finer grid, moved 34 structures' free energies by 0.3 kJ/mol on average (0.4% of a typical barrier), and by at most 3.", "separate_reactants": {"about": "The zero of every level is the cluster alone at 1 mol/L, and the etchant together with its waters at 1 mol/L, each in the continuum.", "cluster": {"centre": "Si2", "centre's_charge": 1.86, "centre's_neighbours": [{"atoms": "Si2–C5", "group": "CH₂(Si), which leaves", "length_ang": 1.842, "bond_order": 0.78, "charge": -1.14}, {"atoms": "Si2–O1", "group": "OH", "length_ang": 1.65, "bond_order": 0.75, "charge": -0.92, "hydrogen_bonds_accepted": 0, "angle_from_the_leaving_atom": 107}, {"atoms": "Si2–O3", "group": "OH", "length_ang": 1.645, "bond_order": 0.75, "charge": -0.92, "hydrogen_bonds_accepted": 0, "angle_from_the_leaving_atom": 108}, {"atoms": "Si2–O4", "group": "OH", "length_ang": 1.652, "bond_order": 0.75, "charge": -0.91, "hydrogen_bonds_accepted": 0, "angle_from_the_leaving_atom": 115}], "highest_filled_eV": -10.857, "lowest_empty_eV": 0.716}, "etchant_with_its_waters": {"molecules": "F⁻ + H₂O", "highest_filled_eV": -10.599}}, "mechanism": "associative: the centre takes a new group, and the bond breaks afterwards", "lowest_path_found": [{"point": "the reactants' complex", "molecules": "Si₂CH₈O₃ + F⁻ + H₂O", "free_energy_at_25_C_kJ_per_mol": {"ωB97M-V": -11.3, "PBE0-D3(BJ)": -15.1, "r²SCAN-D4": -20.5, "LC-ωPBE-D3(BJ)": -7.5, "CCSD(T)": -11.3, "ωB97M-V in C-PCM": -14.8}, "energy_without_thermal_terms_by_ωB97M-V_kJ_per_mol": -60.4, "centre": "Si2", "centre's_charge": 1.83, "centre's_neighbours": [{"atoms": "Si2–C5", "group": "CH₂(Si), which leaves", "length_ang": 1.851, "bond_order": 0.77, "charge": -1.14}, {"atoms": "Si2–O1", "group": "OH", "length_ang": 1.665, "bond_order": 0.71, "charge": -0.92, "hydrogen_bonds_accepted": 0, "angle_from_the_leaving_atom": 112}, {"atoms": "Si2–O3", "group": "OH", "length_ang": 1.63, "bond_order": 0.8, "charge": -0.97, "hydrogen_bonds_accepted": 0, "angle_from_the_leaving_atom": 110}, {"atoms": "Si2–O4", "group": "OH", "length_ang": 1.647, "bond_order": 0.76, "charge": -0.95, "hydrogen_bonds_accepted": 0, "angle_from_the_leaving_atom": 108}]}, {"point": "saddle 1", "what": "Between the two ends of its descents, Si2–F7 forms.", "unstable_mode_per_cm": "158i", "that_mode_mostly_changes": ["Si2–F7"], "free_energy_at_25_C_kJ_per_mol": {"ωB97M-V": 10.6, "PBE0-D3(BJ)": 17.8, "r²SCAN-D4": 8.9, "LC-ωPBE-D3(BJ)": 19.6, "CCSD(T)": 12.6, "ωB97M-V in C-PCM": 14.3}, "energy_without_thermal_terms_by_ωB97M-V_kJ_per_mol": -40.7, "centre": "Si2", "centre's_charge": 1.82, "centre's_neighbours": [{"atoms": "Si2–C5", "group": "CH₂(Si), which leaves", "length_ang": 1.863, "bond_order": 0.75, "charge": -1.12}, {"atoms": "Si2–O1", "group": "OH", "length_ang": 1.669, "bond_order": 0.72, "charge": -0.93, "hydrogen_bonds_accepted": 0, "angle_from_the_leaving_atom": 118}, {"atoms": "Si2–O3", "group": "OH", "length_ang": 1.694, "bond_order": 0.66, "charge": -0.95, "hydrogen_bonds_accepted": 0, "angle_from_the_leaving_atom": 99}, {"atoms": "Si2–O4", "group": "OH", "length_ang": 1.672, "bond_order": 0.71, "charge": -0.93, "hydrogen_bonds_accepted": 0, "angle_from_the_leaving_atom": 119}, {"atoms": "Si2–F7", "group": "F", "length_ang": 2.209, "bond_order": 0.21, "charge": -0.71, "hydrogen_bonds_accepted": 1, "angle_from_the_leaving_atom": 85}]}, {"point": "intermediate 1", "what": "an adduct", "molecules": "Si₂CH₈O₃F⁻ + H₂O", "free_energy_at_25_C_kJ_per_mol": {"ωB97M-V": 1.2, "PBE0-D3(BJ)": 8.0, "r²SCAN-D4": -0.5, "LC-ωPBE-D3(BJ)": 10.0, "CCSD(T)": -0.8, "ωB97M-V in C-PCM": 2.8}, "energy_without_thermal_terms_by_ωB97M-V_kJ_per_mol": -51.5, "centre": "Si2", "centre's_charge": 1.82, "centre's_neighbours": [{"atoms": "Si2–C5", "group": "CH₂(Si), which leaves", "length_ang": 1.885, "bond_order": 0.71, "charge": -1.12}, {"atoms": "Si2–O1", "group": "OH", "length_ang": 1.764, "bond_order": 0.55, "charge": -0.92, "hydrogen_bonds_accepted": 1, "angle_from_the_leaving_atom": 92}, {"atoms": "Si2–O3", "group": "OH", "length_ang": 1.695, "bond_order": 0.69, "charge": -0.93, "hydrogen_bonds_accepted": 0, "angle_from_the_leaving_atom": 121}, {"atoms": "Si2–O4", "group": "OH", "length_ang": 1.7, "bond_order": 0.68, "charge": -0.93, "hydrogen_bonds_accepted": 0, "angle_from_the_leaving_atom": 120}, {"atoms": "Si2–F7", "group": "F", "length_ang": 1.8, "bond_order": 0.43, "charge": -0.69, "hydrogen_bonds_accepted": 0, "angle_from_the_leaving_atom": 90}]}, {"point": "saddle 2", "what": "Between the two ends of its descents, Si2–C5 breaks and H11 moves from O4 to C5.", "unstable_mode_per_cm": "293i", "that_mode_mostly_changes": ["C5–H11", "Si2–C5"], "free_energy_at_25_C_kJ_per_mol": {"ωB97M-V": 92.2, "PBE0-D3(BJ)": 92.5, "r²SCAN-D4": 82.6, "LC-ωPBE-D3(BJ)": 111.3, "CCSD(T)": 88.0, "ωB97M-V in C-PCM": 89.4}, "energy_without_thermal_terms_by_ωB97M-V_kJ_per_mol": 51.5, "centre": "Si2", "centre's_charge": 1.96, "centre's_neighbours": [{"atoms": "Si2–C5", "group": "CH₂(Si), which leaves", "length_ang": 2.833, "bond_order": 0.14, "charge": -1.23}, {"atoms": "Si2–O1", "group": "OH", "length_ang": 1.642, "bond_order": 0.74, "charge": -0.91, "hydrogen_bonds_accepted": 0, "angle_from_the_leaving_atom": 82}, {"atoms": "Si2–O3", "group": "OH", "length_ang": 1.64, "bond_order": 0.75, "charge": -0.91, "hydrogen_bonds_accepted": 0, "angle_from_the_leaving_atom": 86}, {"atoms": "Si2–O4", "group": "OH", "length_ang": 1.646, "bond_order": 0.72, "charge": -0.92, "hydrogen_bonds_accepted": 1, "angle_from_the_leaving_atom": 72}, {"atoms": "Si2–F7", "group": "F", "length_ang": 1.626, "bond_order": 0.59, "charge": -0.61, "hydrogen_bonds_accepted": 0, "angle_from_the_leaving_atom": 173}], "other_changing_bonds": [{"atoms": "C5–H11", "length_ang": 1.887, "bond_order": 0.13}]}, {"point": "the products' complex", "molecules": "SiH₂O₃F⁻ + SiCH₆ + H₂O", "free_energy_at_25_C_kJ_per_mol": {"ωB97M-V": -81.0, "PBE0-D3(BJ)": -74.5, "r²SCAN-D4": -88.2, "LC-ωPBE-D3(BJ)": -68.5, "CCSD(T)": -86.9, "ωB97M-V in C-PCM": -72.4}, "energy_without_thermal_terms_by_ωB97M-V_kJ_per_mol": -120.7, "centre": "Si2", "centre's_charge": 1.92, "centre's_neighbours": [{"atoms": "Si2–C5", "group": "CH₃(Si), which leaves", "length_ang": 4.249, "bond_order": 0, "charge": -0.88}, {"atoms": "Si2–O1", "group": "OH", "length_ang": 1.659, "bond_order": 0.7, "charge": -0.94, "hydrogen_bonds_accepted": 0}, {"atoms": "Si2–O3", "group": "OH", "length_ang": 1.654, "bond_order": 0.7, "charge": -0.93, "hydrogen_bonds_accepted": 0}, {"atoms": "Si2–O4", "group": "O", "length_ang": 1.566, "bond_order": 1.06, "charge": -1.15, "hydrogen_bonds_accepted": 1}, {"atoms": "Si2–F7", "group": "F", "length_ang": 1.635, "bond_order": 0.57, "charge": -0.61, "hydrogen_bonds_accepted": 0}], "imaginary_modes_counted_as_real_per_cm": ["10i"]}], "barrier": {"at_25_C_kJ_per_mol": {"ωB97M-V": 103.5, "PBE0-D3(BJ)": 107.7, "r²SCAN-D4": 103.1, "LC-ωPBE-D3(BJ)": 118.9, "CCSD(T)": 99.3, "ωB97M-V in C-PCM": 104.2}, "range_over_the_methods_kJ_per_mol": 19.6, "that_range_as_percent_of_ωB97M-V's_barrier": 19, "by_ωB97M-V_it_runs": "from the reactants' complex to saddle 2", "its_parts_by_ωB97M-V_kJ_per_mol": {"energy_in_a_vacuum": 52.9, "the_continuum": 59.0, "zero_point_energy": -7.8, "thermal_enthalpy": 1.0, "minus_T_times_entropy": -1.6}, "the_same_rise_by_the_structures'_B3LYP-D4_kJ_per_mol": 138.9}, "rates": [{"celsius": 25, "barrier_by_ωB97M-V_kJ_per_mol": 103.5, "log10_of_the_rate_per_second_with_1_mol_per_L_of_etchant": {"ωB97M-V": -5.3, "PBE0-D3(BJ)": -6.1, "r²SCAN-D4": -5.3, "LC-ωPBE-D3(BJ)": -8.0, "CCSD(T)": -4.6, "ωB97M-V in C-PCM": -5.5}, "log10_of_the_dilute_rate_constant_from_the_separate_reactants_by_ωB97M-V_L_per_mol_s": -3.4}, {"celsius": 80, "barrier_by_ωB97M-V_kJ_per_mol": 103.1, "log10_of_the_rate_per_second_with_1_mol_per_L_of_etchant": {"ωB97M-V": -2.4, "PBE0-D3(BJ)": -3.0, "r²SCAN-D4": -2.3, "LC-ωPBE-D3(BJ)": -4.7, "CCSD(T)": -1.8, "ωB97M-V in C-PCM": -2.5}}], "net_reaction": {"about": "That bond's reaction with the neutral reagent, between separate molecules in the continuum with no explicit water, each at 1 mol/L but for water, which is pure. Against eight measured equilibria, ωB97M-V's net reactions are 28 kJ/mol (109%) too favourable for the four in which HF replaces a borate's OH, and 6 (47%) off on average for the rest. Against the NBS tables (Wagman et al., J. Phys. Chem. Ref. Data 11, Suppl. 2, 1982), ωB97M-V in SMD hydrates a lone HF 14 kJ/mol (43%) too weakly, and a water 4 kJ/mol (16%) too strongly, which by itself makes the side with HF too high.", "smiles": "F + O[Si](O)(O)C[SiH3] >> C[SiH3] + O[Si](O)(O)F", "free_energy_at_25_C_kJ_per_mol": {"ωB97M-V": -129.9, "PBE0-D3(BJ)": -123.0, "r²SCAN-D4": -136.6, "LC-ωPBE-D3(BJ)": -122.5, "CCSD(T)": -131.2, "ωB97M-V in C-PCM": -133.5}, "energy_without_thermal_terms_by_ωB97M-V_kJ_per_mol": -122.9}, "other_saddles_or_held_points": {"about": "These are the structures' own B3LYP-D4 energies, with no thermal terms, above the reactants' complex. None is on the paths above.", "list": [{"between": ["the reactants' complex", "an adduct"], "is_a_saddle": true, "energy_kJ_per_mol": 71.4, "changing_bonds_ang": ["Si–O 1.94", "F–H 1.16", "O–H 1.19"]}]}, "starts_in_the_search": 8575, "doubts": ["Some of these results are doubtful; see the notes after them."], "series": ["Si–CH₂SiH₃, with OH or F on the centre, in which what changes is the number of F groups on the centre", "Si(OH)₃ bound to a bridging C, in which what changes is the group that leaves", "Si(OH)–CH₂SiH₃, with OH or CH₂SiH₃ on the centre, in which what changes is the number of CH₂SiH₃ groups on the centre", "Si(OH)₃ bound to SiH₃ through a bridge, in which what changes is the bridge", "Si(OH)₃–CH₂SiH₃ with each etchant"], "structures_ang": {"the separate cluster": ["O -1.089 -1.054 -1.231", "Si 0.405 -0.538 -0.759", "O 1.176 -1.625 0.206", "O 1.382 -0.367 -2.080", "C 0.154 1.007 0.211", "Si -0.851 0.900 1.792", "H -1.162 -1.797 -1.848", "H 1.518 -2.446 -0.178", "H 1.048 0.132 -2.840", "H -0.332 1.747 -0.449", "H 1.149 1.413 0.467", "H -0.219 -0.029 2.763", "H -0.950 2.239 2.430", "H -2.228 0.418 1.516"], "the reactants' complex": ["O 0.751 0.727 -2.008", "Si 0.140 0.028 -0.626", "O 1.424 -0.631 0.131", "O -0.609 1.181 0.282", "C -1.112 -1.278 -1.019", "Si -1.807 -2.257 0.417", "F 2.963 0.983 1.247", "O 1.220 2.823 1.423", "H 0.142 1.258 -2.544", "H 2.087 0.003 0.585", "H -0.015 1.863 0.696", "H -0.661 -1.990 -1.732", "H -1.957 -0.798 -1.545", "H -2.828 -3.232 -0.052", "H -0.738 -3.020 1.113", "H -2.458 -1.366 1.413", "H 1.487 3.556 0.848", "H 1.971 2.150 1.369"], "saddle 1": ["O -0.577 0.216 2.638", "Si -0.906 0.285 1.004", "O -2.085 1.501 1.023", "O -1.854 -0.948 0.388", "C 0.333 1.106 -0.118", "Si 0.120 0.717 -1.932", "F 0.527 -1.396 1.045", "O 2.652 -1.842 -0.351", "H 0.075 -0.484 2.805", "H -2.911 1.271 1.473", "H -1.332 -1.765 0.351", "H 1.360 0.832 0.168", "H 0.233 2.199 -0.003", "H -1.230 1.115 -2.412", "H 1.119 1.449 -2.760", "H 0.291 -0.732 -2.211", "H 2.367 -1.869 -1.275", "H 1.817 -1.657 0.167"], "intermediate 1": ["O -1.112 1.127 0.619", "Si 0.612 0.776 0.741", "O 0.627 1.229 2.375", "O 0.954 1.963 -0.427", "C 0.357 -1.020 0.230", "Si 0.496 -1.300 -1.608", "F 2.386 0.492 0.862", "O -3.178 -0.316 -0.314", "H -1.336 2.061 0.736", "H 1.516 1.173 2.754", "H 1.905 2.057 -0.576", "H 1.108 -1.666 0.714", "H -0.640 -1.371 0.541", "H 0.259 -2.726 -1.970", "H 1.850 -0.944 -2.113", "H -0.490 -0.490 -2.371", "H -2.398 0.199 0.028", "H -2.915 -1.243 -0.220"], "saddle 2": ["O -1.959 0.753 1.991", "Si -0.751 1.326 1.038", "O 0.780 1.062 1.564", "O -1.004 1.306 -0.589", "C -0.678 -1.365 0.154", "Si 0.952 -1.854 -0.480", "F -0.876 2.911 1.378", "O 1.169 2.000 -2.227", "H -2.102 -0.201 1.886", "H 1.174 0.206 1.330", "H -0.959 0.296 -0.695", "H -0.824 -1.739 1.185", "H -1.507 -1.753 -0.467", "H 1.354 -3.303 -0.582", "H 2.033 -1.263 0.385", "H 1.209 -1.316 -1.855", "H 1.594 1.139 -2.360", "H 0.395 1.795 -1.656"], "the products' complex": ["O -0.489 -0.954 -2.060", "Si -1.381 0.414 -1.769", "O -0.464 1.672 -2.327", "O -1.973 0.524 -0.324", "C 1.634 -0.763 0.983", "Si 1.487 1.076 1.272", "F -2.539 0.397 -2.923", "O -2.059 -1.564 1.279", "H -0.667 -1.707 -1.476", "H 0.253 1.968 -1.745", "H -2.004 -0.767 0.665", "H 2.537 -0.991 0.393", "H 0.759 -1.139 0.434", "H 0.299 1.408 2.101", "H 1.368 1.815 -0.015", "H 2.691 1.602 1.971", "H -1.154 -1.691 1.598", "H 1.703 -1.300 1.943"]}, "notes_on_the_results": {"doubts": ["The structures' own method gives a barrier 35 kJ/mol higher, so ωB97M-V's own saddle may lie elsewhere."]}, "run_times": ["search by a learned potential (OrbMol-v2) plus a model of solvation, 2 runs (14 to 18 atoms): 36 to 1,083 s each on 16 vCPUs (AMD EPYC, Intel Xeon).", "convergence of saddles, with the descents to their ends, by B3LYP-D4 in C-PCM water, in PySCF, 5 runs (18 atoms): 54 to 372 s each on 8 vCPUs (AMD EPYC, Intel Xeon).", "relaxation of the lowest candidates by B3LYP-D4 in C-PCM water, in PySCF, 3 runs (18 atoms): 178 to 239 s each on 8 vCPUs (AMD EPYC, Intel Xeon).", "vibrations by B3LYP-D4 in C-PCM water, in PySCF, 5 runs (18 atoms): 199 to 419 s each on 16 vCPUs (AMD EPYC).", "relaxation of the lowest candidates by B3LYP-D4 in C-PCM water, in PySCF, 5 runs (2 to 14 atoms): 12 to 429 s each on 4 vCPUs (AMD EPYC, Intel Xeon).", "vibrations by B3LYP-D4 in C-PCM water, in PySCF, 5 runs (2 to 14 atoms): 7 to 440 s each on 4 vCPUs (AMD EPYC, Intel Xeon).", "search by a learned potential (OrbMol-v2) plus a model of solvation, 4 runs (2 to 8 atoms): 11 to 142 s each on 4 vCPUs (AMD EPYC, Intel Xeon).", "def2-TZVPD single points in PySCF, in four functionals in SMD water, and in ωB97M-V also in C-PCM and a vacuum, 10 runs (2 to 18 atoms): 11 to 346 s each on 4 vCPUs (AMD EPYC, Intel Xeon)."]}